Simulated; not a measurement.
{"formula": "Ca3Cu2O4Br2", "space_group": "I4/mmm", "property": "magnetic ground state among collinear orders", "method": {"name": "r²SCAN+rVV10", "program": "dft", "known_error": "On insulators without a U in our tests, it told rightly whether a magnet has a net moment or is an antiferromagnet in 124 of 135, missed measured ordered moments by 0.4 μB on average, and gave an order to 9 of 22 that really have none. Its competing phases and elements may have used one too. Put on one zero, their energies agreed within 0.13 meV per atom in nine of ten, but about one magnetic run in fifty ended in another state."}, "notes": ["The moments are spins alone, and a site's is that within a sphere whose radius is about 0.4 of its atom's shortest bond.", "Without a U, the gap in r²SCAN+rVV10 of a compound with moments on an open d shell can be several times too narrow."], "caution": "Some of these results are doubtful; see the notes after them.", "values": {"magnetic_order": "antiferromagnetic", "kind_of_order_is_decided_in_this_method": true, "net_moment_μB_per_formula_unit": 0.0, "site_moments_μB": {"Cu": [0.49, -0.49]}, "list_of_orders": [{"order": "the ground state's order (spins opposed in all of the Cu–Cu pairs at 3.04 Å and all at 3.83 Å)", "energy_meV_per_magnetic_atom": -57}, {"order": "spins opposed in none of the Cu–Cu pairs at 3.04 Å and all at 3.83 Å", "energy_meV_per_magnetic_atom": -52}, {"order": "no moments", "energy_meV_per_magnetic_atom": 0}]}, "structure": {"cell": {"a": 3.838, "c": 23.416}, "sites": [["Ca", "2a", 0, 0, 0], ["Ca", "4e", 0, 0, 0.1326], ["Cu", "4e", 0, 0, 0.4348], ["O", "8g", 0, 0.5, 0.0675], ["Br", "4e", 0, 0, 0.3078]], "relaxed_in": "r²SCAN+rVV10", "starting_structure": "a calculated one from the Materials Project"}, "ground_state": {"method": "r²SCAN+rVV10", "program": "dft", "energy_above_hull_meV_per_atom": 0}, "notes_on_the_results": {"notes": ["By their coarse meshes of k-points, the list's energies can be several meV off.", "Spins are opposed in all of the Cu–Cu pairs at 3.06 Å and in all at 3.84 Å. The pairs that O bridges at over 140° are Cu–O–Cu at 3.84 Å (177°), all opposed.", "This is the lowest state found from 11 collinear starts. The list's distances and energies, per Cu, are from rougher runs with fewer k-points, on the structure relaxed from parallel spins. With the two compared states relaxed and with the full k-points, this state lies 62 meV per Cu below the state without moments. In the list, the state at 0 is a metal."]}}